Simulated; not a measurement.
{"property": "adsorption energy", "adsorbate": "HfCl4", "adsorbate_name": "hafnium tetrachloride", "adsorbate_formula": "Cl4Hf", "surface": "bare Al(111)", "series": ["Adsorption of compounds of Hf on bare Al(111), changing the ligands", "Adsorption of the compounds MCl4 on bare Al(111), changing the central atom M", "Adsorption of HfCl4 on the close-packed faces of bare metals, changing the metal"], "definition": "The energy of the slab with one adsorbate, less those of the relaxed clean slab and the free adsorbate, so that a negative one means binding. It has no zero-point, thermal or spin–orbit term.", "method": "Plane-wave PAW DFT, with a dipole correction and Gaussian smearing of 0.2 eV, extrapolated to none. r²SCAN+rVV10 relaxed the slabs at a cutoff of 570 eV with a shifted 2×2 mesh, and their energies are single points with a Γ-centred 3×3 mesh. rev-vdW-DF2 and vdW-DF2 each relaxed the lowest structure and its references again, with no search of its own (so a looser form may be lower in it) and with the slab scaled to its own lattice, at 510 eV (570 for vdW-DF2). The free adsorbate is in a box, at Γ with 0.01 eV of smearing. The DFT code's cutoffs are the middle of a smooth edge, and its single points have its search for lower electronic states. The slab's runs have no spin.", "slab": "The slab was cut from the bulk crystal, with 4 atomic layers. The lowest 2 are held at the bulk's places. Its cell has 64 Al, and one adsorbate on one side, which is 0.91 per nm².", "search": "The learned potential PET-MAD with D3 and another learned potential proposed poses from 208 starts and 48 further moves. DFT took a few steps in 10 trials, and went on to relax 4. The search was for the whole molecule, and didn't look for its reactions, whose products may lie much lower. Starts were put in contact, so a barrier may lie between the gas and a structure here.", "known_errors": "Against 16 measured energies of NH₃ and small organic molecules on Cu, Ag, Au and Pt, r²SCAN+rVV10 failed our check. It missed them by 0.22 eV on average (31% of their mean), always binding too strongly, and changes between like cases by 0.22 eV (42%). The other methods' errors in the energies were 11% in rev-vdW-DF2, 34% in vdW-DF2 and 55% in RPBE (4 cases). None of those adsorbates had Cl or Hf. Against the RPA on its own structures, on Cu, Ru, Mo and TiN, r²SCAN+rVV10 bound molecules more strongly by 0.42 eV on average (44%, in 38 cases), and atoms and radicals by 0.45 eV (12%, in 17). rev-vdW-DF2 did so by 21% and 13%. In 70 random cases, two searches that were at least as thorough as this one differed by over 0.05 eV in five (by up to 1.2 eV, or about 50%), and in a sixth only one of them found a minimum with the molecule whole. So a lower structure is missed in a few per cent or more. In 25 cases, 1.3 to 2 times the area moved the energy by 0.02 eV on average (1%), and 0.19 at most. On ten metallic faces two more held layers moved CO's and O's energies by 0.06 eV on average (2%), and by 0.13 at most.", "adsorption_energy_eV": {"r²SCAN+rVV10": -0.88, "rev-vdW-DF2": -0.93, "vdW-DF2": -0.42}, "agreement": "The 3 functionals agree on the sign. They span 0.51 eV, or 58% of r²SCAN+rVV10's value.", "log10_of_the_desorption_rate_per_s": {"about": "Only an estimate, which takes the binding energy for the barrier. Its prefactor of 1e16 per second is assumed, and could be off by two or three powers of ten. Each 0.1 eV of error in the energy is about another, and r²SCAN+rVV10 mostly binds too strongly, so the true rate is probably higher, and may lie outside the range. A reaction may come first.", "150 °C": {"r²SCAN+rVV10": 6, "range_over_the_functionals": [5, 11]}, "300 °C": {"r²SCAN+rVV10": 8, "range_over_the_functionals": [8, 12]}}, "in_r²SCAN+rVV10": {"geometry": {"about": "A bond here is a distance within 0.4 Å of the sum of two covalent radii, or 0.3 Å with H.", "binding": "Its Hf is bonded to 3 Al of the surface; 2 of its Cl are each bonded to 1 Al of the surface.", "bonds_to_the_surface": {"adsorbate Hf (which had bonds to 4 Cl) to surface Al": {"ang": [2.9, 2.92, 3.23], "bond_index_ICOBI": [0.34, 0.33, 0.16]}, "adsorbate Cl (which had bonds to 1 Hf) to surface Al": {"ang": [2.36, 2.38], "bond_index_ICOBI": [0.48, 0.47]}}, "height_of_its_lowest_Hf_over_the_outermost_Al_ang": 2.48, "its_most_changed_bonds_free_and_adsorbed_ang": {"Hf–Cl": [[2.3, 2.547], [2.3, 2.542], [2.3, 2.356], [2.3, 2.354]]}, "largest_move_in_the_slab_but_for_H_ang": {"Al": 0.28}, "shortest_distance_to_its_periodic_images_ang": 7.11}, "parts_of_the_energy_eV": {"straining_the_slab": 0.21, "straining_the_adsorbate": 2.46, "joining_the_two_in_those_shapes": -3.55}, "rVV10's_term_within_the_whole_eV": -0.46, "bader_charges_e": {"warning": "Some basins in these runs were ill defined or lay off the nuclei, so these charges are less sure than usual.", "net_on_the_adsorbate's_atoms": -0.89, "at_its_closest_bonds_before_and_after": {"adsorbate Cl (which had bonds to 1 Hf)": [-0.6, -0.8], "adsorbate Hf (which had bonds to 4 Cl)": [2.39, 1.99], "surface Al": [0.01, -0.14]}}, "dipole_of_the_free_adsorbate_debye": 0.01, "work_function_clean_and_covered_eV": [4.17, 4.96], "vibrations": {"about": "Harmonic and unscaled. The slab is fixed but for atoms bonded to the adsorbate (unless 6.5 or more times as heavy as their partner), so some modes are partly the slab's. The zero-point change is with all of it fixed. The adsorbed list has only modes with over 12% of their kinetic energy on the adsorbate, so it may lack the Al–Hf and Al–Cl stretching against the surface, in which mostly the slab's lighter atom moves. Modes against the surface are rough, and those under 100 cm⁻¹ aren't listed.", "free_per_cm": [398, 396, 396, 383, 103, 103, 103, 103, 103], "adsorbed_per_cm": [344, 338, 294, 292, 279, 211, 205, 139, 117, 109, 105], "change_of_zero_point_energy_on_adsorption_eV": 0.01}, "other_relaxed_structures": [{"binding": "Its Hf is bonded to 1 Al of the surface; 2 of its Cl are each bonded to 1 Al of the surface.", "closest_bonds": ["adsorbate Hf (which had bonds to 4 Cl) to surface Al, 2.76 Å", "adsorbate Cl (which had bonds to 1 Hf) to surface Al, 2.40 Å"], "energy_from_the_same_zero_eV": -0.67}, {"binding": "No atom of it is within bonding distance of the surface, and it has no ordinary hydrogen bond.", "energy_from_the_same_zero_eV": -0.44}], "structure": {"about": "In Å, from the slab's nearest atom, with z along the outward normal.", "cell_ang": [[11.281, 0.0, 0.0], [-5.641, 9.77, 0.0], [0.0, 0.0, 28.0]], "adsorbate": ["Hf -2.13 -1.22 2.18", "Cl -4.35 -2.45 2.34", "Cl -3.15 0.60 3.27", "Cl -1.13 -3.04 3.28", "Cl 0.08 0.02 2.36"], "nearest_atoms_of_the_slab": ["Al 0.00 0.00 0.00", "Al -4.18 -2.38 -0.03", "Al -1.37 -2.44 -0.34", "Al -2.82 0.07 -0.35", "Al -7.01 -2.40 -0.35", "Al -5.61 -4.84 -0.36", "Al 2.83 0.02 -0.34", "Al 1.42 2.46 -0.33", "Al 1.46 -2.43 -0.33", "Al -5.64 0.06 -0.34"]}}, "as_the_other_functionals_relaxed_it": {"rev-vdW-DF2": {"lattice_longer_by_percent": 1.3, "binding": "Its Hf is bonded to 4 Al of the surface; 2 of its Cl are each bonded to 1 Al of the surface.", "bond_from_its_Hf_to_Al_ang": 2.88}, "vdW-DF2": {"lattice_longer_by_percent": 2.6, "binding": "Its Hf is bonded to 2 Al of the surface; 2 of its Cl are each bonded to 1 Al of the surface.", "bond_from_its_Hf_to_Al_ang": 2.98}}, "orbital_levels_from_the_vacuum_eV": {"about": "An empty level within 1.2 eV of the vacuum is left out.", "r²SCAN+rVV10": {"free_adsorbate": {"highest_filled": -8.66, "lowest_empty": -2.77}}}, "runs_below": "They are those on the slab with its adsorbate, and any that ran out of memory. The references' had like inputs, and are left out with their warnings. The first steps were stopped after six on purpose, which the DFT code can call a failure.", "run_times": ["relaxations with a learned potential, and not DFT (69 atoms): 11 s on one shared H100.", "search for poses with the learned potential PET-MAD-S 1.6.0 and D3 (69 atoms): 738 s on 16 vCPUs (AMD EPYC).", "r²SCAN+rVV10 first steps from several poses in the DFT code, 3 runs (69 atoms): 103 to 331 s each on 8 vCPUs (AMD EPYC).", "r²SCAN+rVV10 relaxation, 3 runs (69 atoms): 62 to 139 s each on 8 vCPUs (AMD EPYC).", "r²SCAN+rVV10 forces at displaced structures, for vibrations, in the DFT code (69 atoms): 1,686 s on 8 vCPUs (AMD EPYC).", "r²SCAN+rVV10 single point, 3 runs (69 atoms): 140 to 276 s each on 8 vCPUs (AMD EPYC).", "rev-vdW-DF2 relaxation (69 atoms): 123 s on 8 vCPUs (AMD EPYC).", "rev-vdW-DF2 single point (69 atoms): 44 s on 8 vCPUs (AMD EPYC).", "vdW-DF2 relaxation (69 atoms): 105 s on 8 vCPUs (AMD EPYC).", "vdW-DF2 single point (69 atoms): 70 s on 8 vCPUs (AMD EPYC)."]}